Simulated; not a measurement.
{"formula": "Mg2ZnAl3", "space_group": "R-3m", "property": "plasma frequency and Fermi velocity", "method": {"name": "r²SCAN", "program": "The DFT code and BoltzTraP2 26.3.1", "known_error": "In our tests on 28 metals, its plasma frequencies missed the measured ones by 13% in the median and were mostly too high, most of all in the magnets Fe and FeSn, at 1.7 and 2.6 times the measured."}, "notes": ["BoltzTraP2 interpolated the bands from 580 irreducible k-points. The sums over the Fermi surface are at 300 K, without spin–orbit coupling. The plasma frequency is Drude's, unscreened. All electrons are taken to have one mean free path λ, which isn't calculated. Correlations that make electrons heavier are left out."], "structure": {"cell": {"a": 5.417, "c": 12.649}, "sites": [["Mg", "6c", 0, 0, 0.3759], ["Zn", "3a", 0, 0, 0], ["Al", "9d", 0.5, 0, 0.5]], "relaxed_in": "r²SCAN", "starting_structure": "a calculated one from the Alexandria database"}, "values": {"plasma_frequency_eV": 8.44, "rms_fermi_velocity_1e5_m_per_s": 10.6, "resistivity_times_mean_free_path_1e-16_ohm_m2": 7.79, "lowest_plasma_frequency_eV": 7.57, "highest_plasma_frequency_eV": 8.84, "resistivity_times_mean_free_path_along_best_axis_1e-16_ohm_m2": 7.25, "resistivity_times_mean_free_path_along_worst_axis_1e-16_ohm_m2": 9.18}, "ground_state": {"method": "r²SCAN", "program": "dft", "energy_above_hull_meV_per_atom": 24, "magnetic_order": "none"}, "notes_on_the_results": {"notes": ["The plasma frequency is 8.84 eV in the ab plane and 7.57 along c, with a root mean square of 8.44. On their own k-mesh, these sums have 0.44 states per eV and atom at the Fermi level.", "The resistivity times λ is 7.25 × 10⁻¹⁶ Ω m² in the ab plane and 9.18 along c, with a harmonic mean of 7.79."]}, "run_times": {"this_property": ["r²SCAN single point with band energies, 2 runs (6 atoms, 484 k-points): 8 s (bands at 85 k-points) and 11 s (bands at 231 k-points) on 4 vCPUs (AMD EPYC).", "r²SCAN single point with band energies, 3 runs (6 atoms, 484 k-points): from 6 s (bands at 320 k-points) to 8 s (bands at 580 k-points) on 16 vCPUs (AMD EPYC), summing to 21 s.", "BoltzTraP2, band interpolation and Boltzmann transport, 3 runs (6 atoms, 5 bands): from 7 s (85 irreducible k-points) to 8 s (580 irreducible k-points) on 4 vCPUs (AMD EPYC), summing to 22 s.", "Together these used 8.3 vCPU-minutes."]}}